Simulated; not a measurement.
{"film": "amorphous In₂O₃", "defect": "one added H", "method": "Plane-wave PAW DFT in VASP 6.6.1, with the potentials In_d, Ga_d_GW, Zn, O and H, at 450 eV, in a periodic amorphous cell of about 72 metal atoms, made self-consistent at the one k-point (¼, ¼, ¼). Each run begins with a rough one in PBEsol, which in a charged cell gives a BRMIX warning, as it starts from neutral atoms. Every run is a single point at a structure that r²SCAN relaxed in our DFT code, in a cell that a learned potential had quenched. A defect's structure is a minimum from a search about one site. It needn't be the lowest there, nor its charge the stable one. The cell has one defect for about 100 O, and a uniform background cancels any charge. Its O are matched to the perfect film's by the least movement, which also names any vacant site, and a distance from the defect is from the nearest of that site and its H. r²SCAN and LAK are meta-GGAs, and HSE06 is a screened hybrid. A quadrupole coupling, as NMR sees it, is C_Q = eQV_zz/h, where V_zz is the largest principal value in size of the electric field gradient at the nucleus, with the atoms at rest and no spin. η is that tensor's asymmetry, from 0 to 1, and near 1 the sign of C_Q means little. Q is 2.85783 for ²H, −25.58 for ¹⁷O, 772 for ¹¹⁵In, 107 for ⁷¹Ga and 122 for ⁶⁷Zn, in mb (Pyykkö, Mol. Phys. 116, 1328, 2018), the last good to 8%. The cores are frozen, so their polarisation is left out. The atoms described are any H, any hydroxyl's O, the nearest metal to any H on metal and, where electrons are trapped, the nearby metal or pair of metals whose spheres gain most s electrons in r²SCAN. Beside an H, those must also match the metals that hold the electrons in our DFT code. If that leaves no O or no metal, the most changed one is added, which is that within 4 Å whose 1s level the defect moves most, up or down. In, Ga and Zn count as bonded to O within 2.65, 2.35 and 2.5 Å, and to H within 2.45, 2.2 and 2.25, and H to O within 1.3. Sites with no such form, which can be most of them, give no value. Two sites that lead to one form count once, and a quantity is over those that have it in all its methods.", "film's_making": "The film is modelled by 7 cubic, periodic and stoichiometric cells of 180 atoms, with no surface and no hydrogen of their own. A learned potential cooled each from a melt, at 30 K/ps from 1,900 to 700 K, at no pressure. Most compositions were cooled more slowly, but those like this one then tend to crystallise. 5 more of this film's cells were dropped for beginning to crystallise. r²SCAN relaxed the cells to zero pressure, though a cube keeps a shear stress of about 1 GPa, and aged them: it put a vacancy (neutral, and +2) or a proton at each O, or a hydride beside each metal atom, relaxed, undid that and relaxed again, and kept any form that was over 0.04 eV lower with no O–O or metal–metal bond. A wider search can still find lower ones. A sputtered or ALD film isn't made so, and its structure may differ.", "known_errors": "Against PySCF's r²SCAN with all electrons in 11 small molecules, the gradients at In, Ga and Zn were on average 10 to 12% too small with the usual potentials, and 2 to 4% with semicore ones, which free the next s and p shells. With either they were about 4% too small at O, and 3% too large at H. In four cells of amorphous InGaZnO₄, semicore potentials raised In's by 10%, Ga's by 9% and Zn's by 4%. No value here is corrected for that. In five defects' cells with the usual potentials, a cutoff of 600 eV or four k-points moved an element's in r²SCAN by under 1% on average. No larger cell was tried, and no second code has repeated a film.", "lab_check": "Against seven measured couplings of Zn, Ga and O in crystalline oxides and hydroxides, r²SCAN's median miss was 20%, which misses our bar of 15%, LAK's 20% and HSE06's 18%. r²SCAN's were 20 to 26% too small at three Ga, 43% at the one Zn, and up to 17% too large at three O. With semicore potentials, which we tried afterwards, its median miss was 18%. We found none at In or H, or in a film.", "summary_of": "Quadrupole couplings", "density_g/cm³": 6.77, "cells": 7, "the size of ²H's C_Q at a hydroxyl's H at charge +1, in MHz": {"values": 29, "how_many_of_those_are_of_a_form_that": {"relaxes to another structure in HSE06": 3, "lies over another that a wider search found at its site": 4, "leaves a lasting rearrangement of the film": 3}, "mean": {"r²SCAN": 0.237, "LAK": 0.236, "HSE06": 0.239}, "standard_deviation": {"r²SCAN": 0.046, "LAK": 0.048, "HSE06": 0.047}, "least": {"r²SCAN": 0.108, "LAK": 0.101, "HSE06": 0.107}, "most": {"r²SCAN": 0.298, "LAK": 0.299, "HSE06": 0.299}, "mean_by_the_atom's_neighbours,_or_for_a_hydroxyl's_H_by_its_O's": {"In2 (6 values)": {"r²SCAN": 0.233, "LAK": 0.231, "HSE06": 0.234}, "In3 (22 values)": {"r²SCAN": 0.237, "LAK": 0.236, "HSE06": 0.238}}}, "the size of ²H's C_Q at a hydroxyl's H at charge −1 (with two electrons trapped on metals), in MHz": {"values": 35, "how_many_of_those_are_of_a_form_that": {"is shallow in r²SCAN, and may ionise in a larger cell": 28, "leaves a lasting rearrangement of the film": 26, "is of a sort that in HSE06 is almost never as stable as charge +1, except in Ga-rich films with no In": 35, "relaxes to another structure in HSE06": 4, "lies over another that a wider search found at its site": 11}, "mean": {"r²SCAN": 0.235, "LAK": 0.234, "HSE06": 0.237}, "standard_deviation": {"r²SCAN": 0.049, "LAK": 0.05, "HSE06": 0.049}, "least": {"r²SCAN": 0.14, "HSE06": 0.14}, "most": {"r²SCAN": 0.303, "LAK": 0.304, "HSE06": 0.305}, "mean_by_the_atom's_neighbours,_or_for_a_hydroxyl's_H_by_its_O's": {"In2 (4 values)": {"r²SCAN": 0.267, "LAK": 0.267, "HSE06": 0.269}, "In3 (30 values)": {"r²SCAN": 0.231, "LAK": 0.23, "HSE06": 0.232}}}, "the size of ²H's C_Q at an H on metal at charge −1, in MHz": {"values": 28, "how_many_of_those_are_of_a_form_that": {"leaves a lasting rearrangement of the film": 9, "is of a sort that usually isn't the lowest at this charge": 28, "lies over another that a wider search found at its site": 1, "relaxes to another structure in HSE06": 1}, "mean": {"r²SCAN": 0.049, "LAK": 0.051, "HSE06": 0.05}, "standard_deviation": {"r²SCAN": 0.017, "LAK": 0.017, "HSE06": 0.017}, "least": {"r²SCAN": 0.019, "LAK": 0.02, "HSE06": 0.02}, "most": {"r²SCAN": 0.084, "LAK": 0.087, "HSE06": 0.086}, "mean_by_the_atom's_neighbours,_or_for_a_hydroxyl's_H_by_its_O's": {"In (3 values)": {"r²SCAN": 0.045, "LAK": 0.047, "HSE06": 0.045}, "In2 (22 values)": {"r²SCAN": 0.052, "LAK": 0.054, "HSE06": 0.053}, "In3 (3 values)": {"r²SCAN": 0.03, "LAK": 0.031, "HSE06": 0.03}}}, "the size of ¹¹⁵In's C_Q at a metal with a share of the trapped electrons at charge −1 (with two electrons trapped on metals), in MHz": {"values": 63, "how_many_of_those_are_of_a_form_that": {"is shallow in r²SCAN, and may ionise in a larger cell": 49, "leaves a lasting rearrangement of the film": 46, "is of a sort that in HSE06 is almost never as stable as charge +1, except in Ga-rich films with no In": 63, "relaxes to another structure in HSE06": 8, "lies over another that a wider search found at its site": 19}, "mean": {"r²SCAN": 227, "LAK": 234, "HSE06": 242}, "standard_deviation": {"r²SCAN": 80, "LAK": 82, "HSE06": 85}, "least": {"r²SCAN": 63, "LAK": 59, "HSE06": 64}, "mean_by_the_atom's_neighbours,_or_for_a_hydroxyl's_H_by_its_O's": {"3 O (10 values)": {"r²SCAN": 307, "LAK": 316, "HSE06": 328}, "4 O (41 values)": {"r²SCAN": 220, "LAK": 228, "HSE06": 235}, "5 O (12 values)": {"r²SCAN": 182, "LAK": 188, "HSE06": 193}}}, "the size of ¹¹⁵In's C_Q at the most changed metal within 4 Å at charge +1, in MHz": {"values": 29, "how_many_of_those_are_of_a_form_that": {"relaxes to another structure in HSE06": 3, "lies over another that a wider search found at its site": 4, "leaves a lasting rearrangement of the film": 3}, "mean": {"r²SCAN": 209, "LAK": 208, "HSE06": 221}, "standard_deviation": {"r²SCAN": 55, "LAK": 55, "HSE06": 58}, "least": {"r²SCAN": 81, "LAK": 80, "HSE06": 84}, "most": {"r²SCAN": 311, "LAK": 309, "HSE06": 329}, "mean_by_the_atom's_neighbours,_or_for_a_hydroxyl's_H_by_its_O's": {"5 O (13 values)": {"r²SCAN": 224, "LAK": 223, "HSE06": 237}, "6 O (14 values)": {"r²SCAN": 192, "LAK": 192, "HSE06": 203}}}, "the size of ¹¹⁵In's C_Q at the nearest metal to an H on metal at charge −1, in MHz": {"values": 28, "how_many_of_those_are_of_a_form_that": {"leaves a lasting rearrangement of the film": 9, "is of a sort that usually isn't the lowest at this charge": 28, "lies over another that a wider search found at its site": 1, "relaxes to another structure in HSE06": 1}, "mean": {"r²SCAN": 220, "LAK": 219, "HSE06": 231}, "standard_deviation": {"r²SCAN": 86, "LAK": 85, "HSE06": 90}, "least": {"r²SCAN": 78, "LAK": 78, "HSE06": 80}, "most": {"r²SCAN": 481, "LAK": 473, "HSE06": 505}, "mean_by_the_atom's_neighbours,_or_for_a_hydroxyl's_H_by_its_O's": {"4 O and 1 H (8 values)": {"r²SCAN": 206, "LAK": 206, "HSE06": 216}, "5 O and 1 H (16 values)": {"r²SCAN": 232, "LAK": 232, "HSE06": 244}, "6 O and 1 H (3 values)": {"r²SCAN": 187, "LAK": 187, "HSE06": 197}}}, "the size of ¹⁷O's C_Q at a hydroxyl's O at charge +1, in MHz": {"values": 29, "how_many_of_those_are_of_a_form_that": {"relaxes to another structure in HSE06": 3, "lies over another that a wider search found at its site": 4, "leaves a lasting rearrangement of the film": 3}, "mean": {"r²SCAN": 5.22, "LAK": 5.5, "HSE06": 5.2}, "standard_deviation": {"r²SCAN": 0.92, "LAK": 0.91, "HSE06": 0.92}, "least": {"r²SCAN": 2.82, "LAK": 3.15, "HSE06": 2.82}, "most": {"r²SCAN": 6.54, "LAK": 6.78, "HSE06": 6.74}, "mean_by_the_atom's_neighbours,_or_for_a_hydroxyl's_H_by_its_O's": {"In2 (6 values)": {"r²SCAN": 5.35, "LAK": 5.55, "HSE06": 5.4}, "In3 (22 values)": {"r²SCAN": 5.2, "LAK": 5.5, "HSE06": 5.17}}}, "the size of ¹⁷O's C_Q at a hydroxyl's O at charge −1 (with two electrons trapped on metals), in MHz": {"values": 35, "how_many_of_those_are_of_a_form_that": {"is shallow in r²SCAN, and may ionise in a larger cell": 28, "leaves a lasting rearrangement of the film": 26, "is of a sort that in HSE06 is almost never as stable as charge +1, except in Ga-rich films with no In": 35, "relaxes to another structure in HSE06": 4, "lies over another that a wider search found at its site": 11}, "mean": {"r²SCAN": 5.06, "LAK": 5.36, "HSE06": 5.07}, "standard_deviation": {"r²SCAN": 1.18, "LAK": 1.19, "HSE06": 1.16}, "least": {"r²SCAN": 2.62, "LAK": 2.84, "HSE06": 2.75}, "most": {"r²SCAN": 6.87, "LAK": 7.26, "HSE06": 6.87}, "mean_by_the_atom's_neighbours,_or_for_a_hydroxyl's_H_by_its_O's": {"In2 (4 values)": {"r²SCAN": 5.87, "LAK": 6.07, "HSE06": 5.93}, "In3 (30 values)": {"r²SCAN": 5.0, "LAK": 5.31, "HSE06": 5.0}}}, "the size of ¹⁷O's C_Q at the most changed O within 4 Å at charge −1, in MHz": {"values": 28, "how_many_of_those_are_of_a_form_that": {"leaves a lasting rearrangement of the film": 9, "is of a sort that usually isn't the lowest at this charge": 28, "lies over another that a wider search found at its site": 1, "relaxes to another structure in HSE06": 1}, "mean": {"r²SCAN": 3.16, "LAK": 2.92, "HSE06": 3.35}, "standard_deviation": {"r²SCAN": 1.09, "LAK": 0.97, "HSE06": 1.17}, "least": {"r²SCAN": 0.93, "LAK": 0.91, "HSE06": 0.98}, "most": {"r²SCAN": 4.8, "LAK": 4.36, "HSE06": 5.14}, "mean_by_the_atom's_neighbours,_or_for_a_hydroxyl's_H_by_its_O's": {"In3 (10 values)": {"r²SCAN": 4.21, "LAK": 3.84, "HSE06": 4.5}, "In4 (18 values)": {"r²SCAN": 2.57, "LAK": 2.42, "HSE06": 2.72}}}}